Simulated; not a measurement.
{"formula": "Y8CuAl2", "space_group": "C2/m", "property": "electric field gradients and quadrupole couplings", "method": {"name": "r²SCAN", "program": "dft", "known_error": "In our tests on 74 crystals, none a known magnet or with a U, 83 quadrupole couplings lay typically 10% from the measured ones, but small ones can be far off, and in four salts with nearly degenerate d orbitals Fe's Mössbauer splittings were mostly 1.6 to 3 times too large."}, "notes": ["The gradients are for atoms at rest. Vzz is the tensor's principal value of largest size. A coupling is the size of eQVzz/h, for the isotope's tabulated quadrupole moment Q (Stone, IAEA, INDC(NDS)-0833, 2021). A site's number counts its element's sites in the structure's order.", "The gradients are those of the magnetic state, whose order, uneven filling of the orbitals or slight distortion can give a site a gradient or an asymmetry that the structure's symmetry forbids. Where it makes a site's atoms differ, the largest is given. An NQR line leaves out the hyperfine field of that order, which would split it."], "caution": "Some of these results are doubtful; see the notes after them.", "values": {"sites": {"Y1": {"Vzz_1e21_V_per_m2": 3.0, "asymmetry": 0.96}, "Y2": {"Vzz_1e21_V_per_m2": -6.23, "asymmetry": 0.3}, "Y3": {"Vzz_1e21_V_per_m2": -3.5, "asymmetry": 0.2}, "Y4": {"Vzz_1e21_V_per_m2": 2.97, "asymmetry": 0.36}, "Cu": {"Vzz_1e21_V_per_m2": 0.6, "asymmetry": 0.47, "Vzz_axis": "along a (towards a neighbouring Y)", "isotope": "63Cu", "quadrupole_coupling_size_MHz": 3.2, "highest_NQR_line_MHz": 1.66}, "Al": {"Vzz_1e21_V_per_m2": 1.18, "asymmetry": 0.77, "isotope": "27Al", "quadrupole_coupling_size_MHz": 4.18, "highest_NQR_line_MHz": 1.15}}}, "structure": {"cell": {"a": 18.598, "b": 5.039, "c": 6.688, "beta": 104.88}, "sites": [["Y", "4i", 0.0921, 0, 0.4564], ["Y", "4i", 0.1526, 0, 0.9729], ["Y", "4i", 0.2905, 0, 0.6943], ["Y", "4i", 0.4786, 0, 0.2172], ["Cu", "2a", 0, 0, 0], ["Al", "4i", 0.315, 0, 0.2557]], "relaxed_in": "r²SCAN", "starting_structure": "a calculated one from the Alexandria database"}, "ground_state": {"method": "r²SCAN", "program": "dft", "energy_above_hull_meV_per_atom": 54, "magnetic_order": "ferromagnetic", "kind_of_order_is_decided_in_this_method": false}, "notes_on_the_results": {"notes": ["By Löwdin's projections, Cu's d orbitals hold 9.70 electrons, and dxy + dx²−y² − (dxz + dyz)/2 − dz² is 0.00, with z along the axis of Vzz. These counts move charge from anions to cations, so they compare only between sites with like neighbours, and to about 0.03 electron. A positive imbalance makes Vzz more positive, but uneven p orbitals, which aren't counted, often outweigh it.", "At Y1, Y2, Y3, Y4 and Al, a coarser mesh of k-points may change the gradient by up to a quarter, or by 0.04 × 10²¹ V/m² where it is small.", "Where the asymmetry is near 1, Vzz's sign and axis say little.", "The remaining notes are on the crystal's structure and ground state.", "The magnetic order is undecided, since the lowest states are too close to rank with confidence. DFT often gives a metal weak moments that the real one lacks, so this one's may not be real."]}, "run_times": {"this_property": ["r²SCAN single point with electric field gradients, 2 runs (11 atoms, spin-polarised): 62 s (320 k-points) and 2.5 min (756 k-points) on 16 vCPUs (AMD EPYC).", "r²SCAN single point (11 atoms, 320 k-points, spin-polarised): 78 s on 16 vCPUs (AMD EPYC).", "Together these used 78 vCPU-minutes."]}}